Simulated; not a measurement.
{"formula": "In3Ga8", "space_group": "Immm", "property": "optical response and colour of a metal", "method": {"name": "r²SCAN", "program": "dft", "known_error": "In our tests on 21 metals, its reflectance near 633 nm missed the measured one by 4 percentage points in the median, but by 19 to 28 in copper, TiN and AuAl₂, and in an earlier test by 38 in VN."}, "notes": ["The spectrum is that of independent particles, without local fields or spin–orbit coupling. The free electrons' damping isn't calculated, but taken as 0.1 eV. The transitions between bands are smeared by 0.1 eV, and their lifetimes, which would smooth peaks and dips, are left out.", "A reflectance is a flat surface's at normal incidence, and the colour is that of its mirror reflection in daylight. They and ε are means over polarisations. The film is free-standing and has that mean ε, and the sunlight is AM1.5G. The sphere is far smaller than the wavelength, and a value for a range is a mean over photon energy.", "The lowest plasmon is taken as the first energy at which ε₁ rises through zero with an ε₂ under 2, or under 5 if that zero is sharp. The strongest peak of energy loss can lie far higher. Over 8 eV ε₁ often grazes zero, so the plasmon can be many eV wide, and another zero could have counted. Its energy hasn't been tested against measurement."], "values": {"unscreened_plasma_energy_of_free_electrons_eV": 6.82, "least_unscreened_plasma_energy_over_polarisations_eV": 5.58, "polarisation_of_plasmon_and_onset": "along a", "lowest_plasmon_eV": 12.84, "interband_onset_eV": null, "reflectance_percent": {"450 nm": 78, "550 nm": 78, "633 nm": 76, "650 nm": 76}, "permittivity_at_633_nm": {"ε1": -26, "ε2": 38}, "interband_ε2": {"0.5 eV": 122, "0.75 eV": 90, "1 eV": 65, "1.25 eV": 52, "1.5 eV": 44, "2 eV": 37, "3 eV": 13, "5 eV": 2.4}, "plasmonic_quality_−ε1/ε2_at_633_nm": 0.68, "colour_CIELAB": {"L*": 91, "a*": -1, "b*": -1, "C*": 1}, "sunlight_absorbed_by_an_opaque_piece_percent": 21, "daylight_through_a_10_nm_film_percent": 10, "width_of_hyperbolic_range_eV": 0.0, "absorption_of_a_small_sphere_in_water_um2_per_um3": {"400 to 700 nm": 6.6, "700 to 1350 nm": 2.3}, "mean_interband_ε2_from_800_to_2500_nm": 71}, "structure": {"cell": {"a": 4.21, "b": 4.198, "c": 26.617}, "sites": [["In", "2a", 0, 0, 0], ["In", "4j", 0.5, 0, 0.3633], ["Ga", "4i", 0, 0, 0.2503], ["Ga", "4i", 0, 0, 0.4536], ["Ga", "4j", 0.5, 0, 0.0966], ["Ga", "4j", 0.5, 0, 0.19]], "relaxed_in": "r²SCAN", "starting_structure": "a calculated one from the Alexandria database"}, "ground_state": {"method": "r²SCAN", "program": "dft", "energy_above_hull_meV_per_atom": 71, "magnetic_order": "none"}, "notes_on_the_results": {"notes": ["The free electrons' plasma energy is 6.82 eV (7.4 along a, 7.4 along b and 5.6 along c). The plasmon is given for light polarised along a, where the crystal conducts best. With the transitions between bands, the lowest plasmon lies at 12.84 eV, where that polarisation's ε₁ rises through zero and ε₂, with the free electrons' part, is 0.17.", "For light polarised along a, the ε₂ of the transitions between bands is already over 1 at 0.3 eV, the lowest energy that is looked at, so no onset is given. A clear window, in which it stays under 1 just above the plasmon, is looked for only where the plasmon lies under 5 eV.", "At 633 nm, depending on the polarisation, it reflects 76% along a, 78% along b and 75% along c, a contrast of 3 points.", "The absorption of a small sphere of it in water has no strong, clear peak between 0.5 and 5 eV, but rises to 62 μm² per μm³ by 5 eV. The sphere's plasmon needs ε₁ near −3.5 and a small ε₂."]}, "run_times": {"this_property": ["r²SCAN single point with independent-particle optics (11 atoms, 256 k-points, 128-point k-mesh for the optics, 142 bands, k·p interpolation between the k-points): 2.9 min on 4 vCPUs (AMD EPYC)."]}}